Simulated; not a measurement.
{"formula": "InTeI", "space_group": "P2_1/c", "property": "effective masses", "method": {"name": "r²SCAN+rVV10 without spin–orbit coupling or phonons, as the bare bands' conductivity masses, averaged over each edge's carriers at 300 K", "program": "The DFT code and BoltzTraP2 26.3.1", "known_error": "In our tests against HSE06 with spin–orbit coupling, r²SCAN's mean masses were 8% off for the electrons of 12 semiconductors and 13% off for the holes of nine, which were mostly too light."}, "notes": ["The layers lie in the bc plane.", "A carrier's mass is the harmonic mean over directions.", "The distance to the next band is the least at one k-point, among the states within 0.1 eV of the edge.", "Spin–orbit coupling on its heavy atoms can change the masses markedly.", "The remaining notes are on the crystal's structure and ground state.", "The gap in r²SCAN+rVV10 is typically 20 to 30% too narrow, by our tests.", "With spin–orbit coupling a gap in r²SCAN+rVV10 is usually too narrow, so it needn't be nearer the real one than the gap without."], "structure": {"cell": {"a": 8.061, "b": 7.739, "c": 8.412, "beta": 116.94}, "sites": [["In", "4e", 0.0327, 0.1957, 0.3874], ["Te", "4e", 0.1921, 0.6384, 0.9348], ["I", "4e", 0.3362, 0.1101, 0.1004]], "relaxed_in": "r²SCAN+rVV10", "starting_structure": "a measured one from the Crystallography Open Database"}, "values": {"electron_mass_mₑ": 0.62, "electron_masses_by_direction_mₑ": {"at 4° from [101]": 0.43, "along b": 0.48, "along [10−1]": 2.2}, "electron_mass_within_layers_mₑ": 0.67, "electron_density_of_states_mass_mₑ": 0.87, "effective_density_of_conduction_states_at_300_K_per_cm3": 2e+19, "conduction_bottom_at": "Γ", "distance_to_the_next_conduction_band_eV": 0.09, "hole_mass_mₑ": 1.1, "hole_masses_by_direction_mₑ": {"at 16° from a": 0.62, "along b": 1.4, "at 16° from the normal to the ab plane": 2.6}, "hole_mass_within_layers_mₑ": 1.2, "hole_density_of_states_mass_mₑ": 1.2, "effective_density_of_valence_states_at_300_K_per_cm3": 3.5e+19, "valence_top_at": "Γ", "distance_to_the_next_valence_band_eV": 0.0}, "ground_state": {"method": "r²SCAN+rVV10", "program": "dft", "energy_above_hull_meV_per_atom": 0, "magnetic_order": "none"}, "run_times": {"this_property": ["r²SCAN+rVV10 single point with band energies, 6 runs (12 atoms, 3×3×3 k-mesh): from 8 s (bands at 40 k-points) to 37 s (bands at 320 k-points) on 16 vCPUs (AMD EPYC), summing to 2.5 min.", "BoltzTraP2, band interpolation and Boltzmann transport (12 atoms, 9 bands, 688 irreducible k-points): 19 s on 4 vCPUs (Intel Xeon).", "Together these used 42 vCPU-minutes."]}}